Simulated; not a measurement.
{"formula": "Zr5AlSn2", "space_group": "I4/mcm", "property": "electron–phonon coupling and superconductivity", "method": {"name": "An attempt at harmonic phonons and their coupling to the electrons by linear response in r²SCAN, without spin–orbit coupling, and then at the isotropic Eliashberg equations, with an assumed μ* of 0.13, the conventional value (arXiv:cond-mat/9604124), which we take at the phonons' root mean square energy", "program": "dft", "known_error": "In our tests on 39 superconductors it gave 0.3 to 5.5 times the measured transition temperature, and typically 1.3 times, on 20 its λ was typically 1.5 times the value inferred from experiment, and a few metals that hardly superconduct, or don't, got transitions of up to 12 K."}, "notes": ["The DFT code relaxed the crystal again in r²SCAN, where its volume is the same. Linear response gave its harmonic phonons and their coupling to the electrons, on a mesh that stands for a supercell 11 Å wide. The electrons' smearing of 0.4 eV, with which the phonons were calculated, can hide a weak charge-density wave. For the sums over the Fermi surface, the phonons and their coupling were interpolated onto a much denser mesh."], "caution": "Some of these results are doubtful; see the notes after them.", "structure": {"cell": {"a": 11.233, "c": 5.538}, "sites": [["Zr", "4b", 0, 0.5, 0.25], ["Zr", "16k", 0.077, 0.2146, 0], ["Al", "4a", 0, 0, 0.25], ["Sn", "8h", 0.1637, 0.6637, 0]], "relaxed_in": "r²SCAN", "starting_structure": "a calculated one from the Materials Cloud three-dimensional crystals database, as copied in the data set Massive Atomic Diversity"}, "values": {"electron_phonon_coupling_lambda": null, "superconducting_temperature_K": null}, "ground_state": {"method": "r²SCAN", "program": "dft", "energy_above_hull_meV_per_atom": 0, "magnetic_order": "ferromagnetic", "kind_of_order_is_decided_in_this_method": false}, "notes_on_the_results": {"notes": ["No value is given. The ground state has moments, which a run in PBEsol didn't keep, and this calculation is of the crystal without them.", "The run's numbers follow all the same. They may be far off.", "Coupling: λ = 0.44, with 0.82 states per eV per atom at r²SCAN's Fermi level. The phonons that couple have a logarithmic mean of 14.6 meV and a root mean square of 17.2 meV, so λ⟨ω²⟩ = 131 meV². That product goes inversely as the mass of the atoms that move, so it weighs light atoms most, and compares the strength of scattering only between crystals of like masses. The highest phonon is 42.4 meV.", "Phonons under 15.0 meV give half of λ. By wavevector, the 47% of the zone that couples most strongly gives half. The three lowest of the 48 branches give 12%. By the atoms that move, Zr gives 0.29, Al gives 0.02 and Sn gives 0.14.", "Transition: the isotropic Eliashberg equations give 0.54 K with an assumed repulsion of μ* = 0.13 at the phonons' root mean square energy, 1.1 K with 0.10 and 0.22 K with 0.16. McMillan's formula gives 0.62 K, and Allen and Dynes's 0.63 K.", "The anisotropic equations, which let the gap vary over the Fermi surface as it can in a clean crystal, and follow the density of states away from the Fermi level, give 0.61 K. At a quarter of that temperature, the middle 90% of the states at the Fermi level have gaps of 0.067 to 0.121 meV, a spread of 61% of their mean. With a transition under 1 K, that spread is unsure, and isn't among the values.", "The coupling makes the electrons 1 + λ = 1.44 times as heavy, and with that their heat capacity over the temperature is γ = 22.35 mJ/(mol K²) per formula unit. The bands alone give a plasma energy of E = 2.5 eV and a Fermi speed of v = 0.25 × 10⁶ m/s, in the mean over directions. Without defects, the London penetration depth is then ħc√(1 + λ)/E = 96 nm. Mitrović's fit gives a superconducting gap of Δ = 0.0826 meV for the isotropic transition, and so a coherence length of ħv/(πΔ(1 + λ)) = 437 nm.", "With an eighth of the points on the mesh for the Fermi surface, λ comes out within 1%, and the transition within 0.1 K. The full mesh's density of states is within 3% of the converged one. The phonons' own mesh wasn't refined. The phonons were calculated directly at none of the wavevectors that would double the primitive cell, so an instability there could be missed.", "The remaining notes are on the crystal's structure and ground state.", "The magnetic order is undecided, since the lowest states are too close to rank with confidence. DFT often gives a metal weak moments that the real one lacks, so this one's may not be real."]}, "run_times": {"this_property": ["r²SCAN single point (16 atoms, 24 k-points): 10 s on 4 vCPUs (AMD EPYC).", "r²SCAN single point (16 atoms, 320 k-points): 11 s on 16 vCPUs (AMD EPYC).", "r²SCAN relaxation (16 atoms, 160 k-points, 2 steps): 9 s on 16 vCPUs (AMD EPYC).", "r²SCAN DFPT electron–phonon coupling with its ground state, Boltzmann resistivity and Eliashberg equations (16 atoms, 81 k-points, 3-point q-mesh, 1,536-point fine k- and q-mesh): 66 min on 60 vCPUs (Intel Xeon).", "Together these used 66 vCPU-hours."]}}